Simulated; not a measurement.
{"formula": "In2WO6", "space_group": "Pnnm", "property": "relaxed structure and formation energy", "method": {"name": "r²SCAN", "program": "dft", "known_error": "On oxides and halides in our tests, it missed measured formation enthalpies by 0.07 eV per atom and volumes by 1% on average. Its competing phases and elements may have used any of our builds. Put on one zero, their energies agreed within 0.13 meV per atom in nine of ten, but about one magnetic run in fifty ended in another state."}, "notes": ["A learned potential took the relaxation's first steps, and DFT finished it. No distortion of lower symmetry was looked for, except any that an order of spins or orbitals brings, so the crystal may be unstable against one.", "The values with spin–orbit coupling rest on a further run, with no atom moved. All the others leave it out.", "The hull is built from a list of measured and predicted phases of these elements, in the same method. Most of those were relaxed by a learned potential and then loosely by DFT, which in a few left the potential's cell as it was.", "In our tests the cohesive energies of 22 transition metals missed by 0.4 eV per atom on average, and a compound carries its elements' errors in proportion.", "A label such as O1 counts that element's sites, in the structure's order.", "The formation energy is relative to tetragonal In, bcc W and O₂ molecules.", "The gap in r²SCAN is typically 20 to 30% too narrow, by our tests."], "structure": {"cell": {"a": 5.083, "b": 5.355, "c": 8.822}, "sites": [["In", "4e", 0, 0, 0.1982], ["W", "2c", 0, 0.5, 0], ["O", "4g", 0.1872, 0.1961, 0], ["O", "8h", 0.2159, 0.6497, 0.1573]], "relaxed_in": "r²SCAN", "before_relaxation": {"source": "a calculated one from the Alexandria database", "space_group": "Pnnm", "cell": {"a": 5.163, "b": 5.458, "c": 8.938}, "sites": [["In", "4e", 0, 0, 0.1975], ["W", "2c", 0, 0.5, 0], ["O", "4g", 0.1854, 0.1942, 0], ["O", "8h", 0.2164, 0.6491, 0.1579]]}}, "values": {"formation_energy_eV_per_atom": -1.973, "energy_above_hull_meV_per_atom": 84, "cohesive_energy_eV_per_atom": 5.29, "band_gap_eV": 2.89, "gap_is_direct": true, "least_direct_gap_eV": 2.89, "density_g_per_cm3": 7.05, "volume_Å3_per_atom": 13.34, "magnetic_order": "none", "formation_energy_with_spin_orbit_eV_per_atom": -1.966, "band_gap_with_spin_orbit_eV": 2.84, "least_direct_gap_with_spin_orbit_eV": 2.86, "dimensions_of_bonding": 3, "is_polar": false, "nearest_neighbours_Å": {"W–O": 1.88, "In–O": 2.09}, "neighbours": {"In": "6 O (2 at 2.09, 2 at 2.20 and 2 at 2.25 Å) [InO₆ octahedron, angles 72 to 105°]", "W": "6 O (2 at 1.88 and 4 at 1.94 Å) [WO₆ octahedron, angles 86 to 94°]", "O1": "1 W at 1.88 Å and 2 In at 2.25 Å", "O2": "1 W at 1.94 Å and 2 In at 2.09 and 2.20 Å"}, "shortest_distances_of_other_pairs_Å": {"In–W": 3.2, "In–In": 3.5}, "lowest_mixture_of_other_formulas": [{"formula": "In2O3", "space_group": "Ia-3", "share_of_atoms": 0.556, "formation_energy_eV_per_atom": -1.851, "structure_is_from": "the Materials Project"}, {"formula": "WO3", "space_group": "Pbcn", "share_of_atoms": 0.444, "formation_energy_eV_per_atom": -2.313, "structure_is_from": "the Materials Project"}], "energy_above_that_mixture_meV_per_atom": 83}, "notes_on_the_results": {"notes": ["Through its 6 O, In shares edges with 1 In and 2 W, and corners with 4 In (In–O–In 125°) and 2 W. Through its 6 O, W shares edges with 4 In, and corners with 4 In.", "The crystal lies 84 meV per atom above another structure of this formula, one built by analogy with a form of Fe₂WO₆, in space group Pbcn. That structure has a formation energy of −2.057 eV per atom and 12.1 Å³ per atom, and is listed with 36 atoms in its primitive cell. On its own mesh of k-points, that structure's gap is 3.0 eV in r²SCAN.", "No moments survive from a start with parallel spins.", "The band gap is direct, at Γ."]}, "run_times": {"relaxation_and_ground_state": ["The learned potential PET-MAD, first guess at the structure, which DFT may not use (18 atoms): 12 s on 4 vCPUs (AMD EPYC).", "r²SCAN single point, 3 runs (18 atoms): from 8 s (24 k-points) to 17 s (150 k-points) on 4 vCPUs (AMD EPYC), summing to 40 s.", "r²SCAN relaxation (18 atoms, 36 k-points, 6 steps): 16 s on 4 vCPUs (AMD EPYC).", "r²SCAN single point with band energies (18 atoms, 36 k-points, bands at 70 k-points): 8 s on 16 vCPUs (AMD EPYC).", "r²SCAN single point with band energies (18 atoms, 36 k-points, bands at 4 k-points): 10 s on 4 vCPUs (AMD EPYC).", "r²SCAN+SOC single point with band energies (18 atoms, 24 k-points, bands at 11 k-points): 8 s on 16 vCPUs (AMD EPYC).", "Together these used 9.5 vCPU-minutes."]}}